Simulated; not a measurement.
{"formula": "NbRhGe", "space_group": "F-43m", "property": "doping limits", "method": {"name": "r²SCAN supercells of the charged native defects, at one k-point, corrected for their size, and set against HSE06's band edges", "program": "VASP 6.6.1, with our DFT code for the band edges and the permittivity, and pydefect 0.10.1 for the correction", "known_error": "Where two crystals' limits differed by 0.75 eV or more, the one with the lower value had reached the higher measured carrier density in 26 of 26 p-type pairs, mostly against three oxides, and 36 of 47 n-type ones, and in wide gaps the limits can be too hopeful by 0.7 eV or more."}, "notes": ["A limit is the Fermi level at which the first of these native defects costs nothing, and says nothing of whether a dopant dissolves or is shallow.", "The remaining notes are on the crystal's structure and ground state.", "In an intermetallic compound, boride, carbide or silicide of a transition metal, the gap in r²SCAN can be too wide as well as too narrow."], "caution": "The crystal's structure or ground state is in some doubt; see the notes after the results.", "values": {"host_band_gap_eV": 1.34, "p_type_limit_above_valence_band_eV": 0.1, "n_type_limit_below_conduction_band_eV": -0.49, "growth_for_these_limits": "the best for each doping"}, "structure": {"cell": {"a": 5.94}, "sites": [["Nb", "4a", 0, 0, 0], ["Rh", "4c", 0.25, 0.25, 0.25], ["Ge", "4b", 0.5, 0.5, 0.5]], "relaxed_in": "r²SCAN", "starting_structure": "a guess, made by putting other elements into a known structure and scaling its cell"}, "ground_state": {"method": "r²SCAN", "program": "our DFT code", "energy_above_hull_meV_per_atom": 7, "magnetic_order": "none"}, "notes_on_the_results": {"notes": ["The limits are from vacancies of Nb, Rh and Ge; interstitial Nb, Rh and Ge; the antisites Nb on Rh, Nb on Ge, Rh on Nb, Rh on Ge, Ge on Nb and Ge on Rh. Net charges are in brackets, with any spin. The elements' usual charges are no guide here, so each is taken with its electrons paired at growing charges of both signs, up to one that is too great for it, and beyond 4 only as far as its ions' full charges lead. Unpaired electrons are tried where one of those states has a level for them. A listed state needn't be the defect's stable one anywhere in the gap, and at a high charge may include carriers that the host traps beside it. A defect that rebuilds its bonds in a way that wasn't calculated may cost less, which would make a limit too hopeful. The supercell has 48 atoms, and its images lie 10.3 Å apart. There, at one mean-value k-point, away from Γ, VASP relaxed 195 defect structures with PBEsol, and then, with r²SCAN, each defect's best at each charge that it held. A relaxation stops, often at its first step in the second functional, once it is predicted to gain under 4 meV more in the first or 8 meV in the second, and that gain is counted. One that runs out of steps may have up to 50 meV left. The size correction (after Kumagai and Oba) uses a static permittivity of 29.", "Aligned by the mean electrostatic potential, HSE06's valence-band top lies 0.30 eV below r²SCAN's, and its conduction-band bottom 0.17 eV above r²SCAN's, whose gap is 0.87 eV with the supercell's settings. The chemical potentials are bounded by the crystal's competing phases, calculated in our DFT code with r²SCAN at 0 K. Any lower form of its own formula is ignored.", "p-type limit: 0.10 eV, counted from the valence-band top into the gap. With the Fermi level there, interstitial Rh (3+) costs nothing. By HSE06's edges that is too near the edge to tell whether p-type doping is hindered. This is in the growth that favours p-type doping most, with chemical potentials, counted from the elements at 0 K, of −0.85 eV for Nb, −1.07 eV for Rh and −0.07 eV for Ge, in equilibrium with solid Nb₅Ge₃ from Alexandria and solid NbGe₂ from the Materials Project. The limit depends on how stable solid Nb₅Ge₃ really is, for which only a predicted structure was used.", "In that growth, with the Fermi level at the valence-band top, the formation energies, in the order in which the donors would pin it, are −0.31 eV for interstitial Rh (3+), −0.38 eV for interstitial Nb (5+), −0.28 eV for interstitial Ge (4+), −0.05 eV for interstitial Nb (4+, spin 1/2), 0.26 eV for interstitial Ge (3+, spin 1/2), 0.39 eV for Ge on Rh (4+, spin 1/2), 0.42 eV for interstitial Nb (3+, spin 1), 0.48 eV for interstitial Rh (2+, spin 1/2), 0.89 eV for Ge on Rh (3+), 1.48 eV for Rh on Nb (4+), 0.89 eV for interstitial Ge (2+), 1.05 eV for interstitial Nb (2+, spin 3/2), 1.58 eV for Ge on Nb (3+), 1.92 eV for Rh on Nb (3+, spin 1/2), 2.86 eV for the Nb vacancy (4+, spin 1/2), 1.46 eV for Ge on Nb (2+, spin 1/2), 1.61 eV for Rh on Nb (2+, spin 1), 4.07 eV for Nb on Ge (5+), 2.47 eV for the Nb vacancy (3+, spin 1), 2.52 eV for Nb on Rh (3+, spin 1/2), 6.06 eV for Rh on Ge (7+, spin 1), 5.42 eV for Rh on Ge (6+, spin 3/2), 3.78 eV for Nb on Rh (4+), 3.88 eV for Nb on Ge (4+, spin 1/2), 5.12 eV for Rh on Ge (5+), 2.07 eV for Ge on Rh (2+, spin 1/2), 2.19 eV for the Nb vacancy (2+, spin 1/2), 4.73 eV for Rh on Ge (4+, spin 3/2), 1.20 eV for the Rh vacancy (+), 3.79 eV for Nb on Ge (3+, spin 1), 1.34 eV for Ge on Nb (+), 1.37 eV for interstitial Rh (+, spin 1), 4.40 eV for Rh on Ge (3+, spin 1), 3.06 eV for Nb on Rh (2+), 3.07 eV for the Ge vacancy (2+), 1.80 eV for Rh on Nb (+, spin 1/2), 3.88 eV for Nb on Ge (2+, spin 1/2), 2.00 eV for the Nb vacancy (+), 4.16 eV for Rh on Ge (2+, spin 1/2), 2.44 eV for interstitial Nb (+, spin 1), 3.29 eV for Ge on Rh (+), 3.76 eV for the Ge vacancy (+, spin 1/2), 4.02 eV for Rh on Ge (+) and 4.09 eV for Nb on Ge (+). Where a defect costs more at a greater charge, by these energies it never takes that charge with the Fermi level in the gap. Interstitial Rh (3+) has 4 Ge at 2.65 Å, 4 Nb at 2.70 Å and 6 Rh at 2.92 Å.", "n-type limit: −0.49 eV, counted from the conduction-band bottom into the gap, and so inside the band. Only with the Fermi level there would the Nb vacancy (5−) cost nothing. This is in the growth that favours n-type doping most, with chemical potentials, counted from the elements at 0 K, of −0.26 eV for Nb, −0.69 eV for Rh and −1.04 eV for Ge, in equilibrium with solid Nb₅Ge₃ from Alexandria and solid NbRh₃ from the Materials Project. The limit depends on how stable solid Nb₅Ge₃ really is, for which only a predicted structure was used.", "In that growth, with the Fermi level at the conduction-band bottom, the formation energies, in the order in which the acceptors would pin it, are 2.44 eV for the Nb vacancy (5−), 2.12 eV for Rh on Ge (4−, spin 1/2), 2.58 eV for the Nb vacancy (4−, spin 1/2), 2.08 eV for Rh on Ge (3−, spin 1), 3.83 eV for Rh on Nb (5−, spin 1/2), 2.38 eV for Ge on Nb (3−), 3.40 eV for Nb on Rh (4−), 3.50 eV for Rh on Nb (4−, spin 1), 2.72 eV for the Nb vacancy (3−, spin 1), 2.75 eV for Nb on Ge (3−), 3.81 eV for the Ge vacancy (4−), 2.06 eV for Ge on Nb (2−, spin 1/2), 3.23 eV for Rh on Nb (3−, spin 1/2), 2.27 eV for Rh on Ge (2−, spin 3/2), 3.55 eV for Nb on Rh (3−, spin 1/2), 3.60 eV for the Ge vacancy (3−, spin 1/2), 2.82 eV for Nb on Ge (2−, spin 1/2), 2.89 eV for the Nb vacancy (2−, spin 3/2), 2.97 eV for the Rh vacancy (2−, spin 1/2), 3.08 eV for Rh on Nb (2−), 3.48 eV for the Ge vacancy (2−, spin 1), 1.79 eV for Ge on Nb (−), 3.72 eV for Nb on Rh (2−, spin 1), 6.57 eV for Ge on Rh (3−), 2.29 eV for interstitial Rh (−), 2.69 eV for Rh on Ge (−, spin 1), 2.92 eV for the Rh vacancy (−), 3.10 eV for Nb on Ge (−), 6.27 eV for Ge on Rh (2−, spin 1/2), 3.17 eV for the Nb vacancy (−, spin 1), 6.65 eV for interstitial Ge (2−), 3.36 eV for the Ge vacancy (−, spin 3/2), 3.46 eV for Rh on Nb (−, spin 1/2), 3.63 eV for interstitial Nb (−), 4.21 eV for Nb on Rh (−, spin 1/2) and 6.17 eV for Ge on Rh (−). Where a defect costs more at a greater charge, by these energies it never takes that charge with the Fermi level in the gap. Around the Nb vacancy (5−), its 4 nearest Rh (at first 2.57 Å away) move about 0.15 Å outwards, and its 6 nearest Ge (at first 2.97 Å away) move about 0.1 Å inwards.", "The Rh vacancy (3+), the Rh vacancy (2+), the Ge vacancy (4+), the Ge vacancy (3+), Nb on Ge (7+), Nb on Ge (6+) and Rh on Ge (8+) are left out, since each doesn't hold that charge here, and takes electrons from the valence band or from distant atoms. The Rh vacancy (3−), interstitial Nb (3−), interstitial Nb (2−), interstitial Rh (3−), interstitial Rh (2−), interstitial Ge (4−), interstitial Ge (−), interstitial Ge (3−), Ge on Nb (5−), Ge on Nb (4−), Ge on Rh (5−) and Ge on Rh (4−) are left out, since each doesn't hold that charge here, and gives electrons to the conduction band or to distant atoms. Whether a defect holds a charge was tested only in PBEsol or r²SCAN, so a state that is left out might be held with the Fermi level between r²SCAN's band edge and HSE06's. Both limits lie beyond r²SCAN's own band edges, so such a state could pin the Fermi level sooner. A hole or an electron in a wide orbital that is made of a band's own states is taken to move with that band's edge from r²SCAN to HSE06. The formation energies above include that change, which is 0.60 eV for the Nb vacancy (3+, spin 1), 0.89 eV for the Nb vacancy (4+, spin 1/2), 0.30 eV for the Nb vacancy (2+, spin 1/2), 0.34 eV for interstitial Nb (+, spin 1), 0.60 eV for Nb on Ge (3+, spin 1), 1.19 eV for Nb on Ge (5+), 0.30 eV for Nb on Ge (2+, spin 1/2), 0.89 eV for Nb on Ge (4+, spin 1/2), 0.30 eV for Rh on Nb (2+, spin 1), 0.60 eV for Rh on Ge (3+, spin 1), 1.19 eV for Rh on Ge (5+), 1.49 eV for Rh on Ge (7+, spin 1), 0.30 eV for Rh on Ge (2+, spin 1/2), 0.89 eV for Rh on Ge (4+, spin 3/2), 1.19 eV for Rh on Ge (6+, spin 3/2), 0.60 eV for Ge on Nb (+), 1.19 eV for Ge on Nb (3+), 0.89 eV for Ge on Nb (2+, spin 1/2), 0.34 eV for Ge on Rh (+), 0.17 eV for Ge on Rh (2+, spin 1/2), 0.34 eV for the Rh vacancy (−), 0.52 eV for the Rh vacancy (2−, spin 1/2), 0.34 eV for the Ge vacancy (2−, spin 1), 0.69 eV for the Ge vacancy (4−), 0.52 eV for the Ge vacancy (3−, spin 1/2), 1.03 eV for interstitial Nb (−), 0.69 eV for interstitial Ge (2−), 0.17 eV for Rh on Nb (5−, spin 1/2), 0.34 eV for Ge on Nb (3−), 0.17 eV for Ge on Nb (2−, spin 1/2), 0.69 eV for Ge on Rh (−), 0.69 eV for Ge on Rh (3−) and 0.52 eV for Ge on Rh (2−, spin 1/2).", "The remaining notes are on the crystal's structure and ground state.", "The crystal lies 7 meV per atom above another structure of this formula, one from the Materials Project in space group Pnma."]}, "run_times": {"this_property": ["Our DFT code, r²SCAN single point (3 atoms, 6×6×6 k-mesh): 5 s on 4 vCPUs (Intel Xeon).", "Our DFT code, HSE06 single point with band energies (3 atoms, 7×7×7 k-mesh, bands at 3 k-points): 23 s on 16 vCPUs (Intel Xeon).", "Our DFT code, r²SCAN single point with band energies (3 atoms, 7×7×7 k-mesh, bands at 4 k-points): 6 s on 4 vCPUs (Intel Xeon).", "Our DFT code, r²SCAN DFPT Γ-point phonons, permittivity and Born charges with their ground state (3 atoms, 432 k-points, 1,024-point k-mesh for the density and further k-points of its own for the field's response): 32 s on 4 vCPUs (Intel Xeon).", "pydefect, finite-size charge corrections, 313 runs: 1 to 3 s each on 4 vCPUs, summing to 11 min.", "Its runs, timed or not, include those on the perfect crystal, and any on an element, but not those behind its hull of competing phases."]}}